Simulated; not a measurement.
{"formula": "Nd2Te5", "space_group": "Cmcm", "property": "orbital make-up of the electronic states", "method": {"name": "r²SCAN+rVV10, with Löwdin's projections of the states", "program": "our DFT code", "known_error": "In our tests on 61 crystals, our DFT code and VASP agreed within 0.05 eV on a centre and 1 point on a share nine times in ten, but another choice of orbitals often changes a share by 10 to 60% of itself, and typically moves a centre by 0.1 eV, or by 0.3 for an early metal's d and 0.7 for a metal's p."}, "notes": ["Our DFT code projects the states on free atoms' orbitals, made orthogonal by Löwdin's method, and our own script averages over energy, so counts and shares are approximate.", "A shell's centre is the mean energy of the middle 80% of its filled states, over all its element's atoms, and its marks are the means around their 10% and 90% points. Its count includes its share of the bonds, so a formally empty shell has one too.", "Energies are from the Fermi level, and states are counted down to −17 eV. A shell may have gaps between its marks, so its centre is a mean and needn't be a level. Weight in a distant band can pull a mark far out, and the centre too.", "Densities of states are of both spins, and are converged to about 5%, except beside narrow peaks and in dips. Those at the Fermi level are averaged over about 0.1 eV, so beside a steep edge they take in its tail.", "The rest of the states lies in shells that aren't named, such as most elements' outer s, or in no orbital, as between the atoms. Most metals' empty p shells aren't projected on, so their neighbours' counts and shares take in part of that weight.", "The d shell of Nd is wide enough to take in part of the neighbours' states, so its weight in the filled states and at the Fermi level can be too high.", "These states are calculated without spin–orbit coupling, which would split Te 5p.", "The remaining notes are on the crystal's structure and ground state.", "Nd is calculated as trivalent, with its 4f electrons held in the core, so their moment and levels are left out. Its PAW file is pslibrary's, regenerated with an added f projector that was set by agreement with VASP.", "The ground state's values with spin–orbit coupling are our DFT code's without it, plus the changes that VASP finds in r²SCAN, since our DFT code can't add it with our PAW files that hold 4f electrons in the core."], "values": {"filled_shells": {"Nd 5d": {"electrons_per_atom": 2.1, "centre_eV": null, "lower_mark_eV": null, "upper_mark_eV": -1.3}, "Te 5s": {"electrons_per_atom": 1.8, "centre_eV": -11.25, "lower_mark_eV": -12.9, "upper_mark_eV": -8.1}, "Te 5p": {"electrons_per_atom": 4.3, "centre_eV": -2.88, "lower_mark_eV": -5.2, "upper_mark_eV": -1.1}}, "states_at_the_fermi_level_per_eV_per_atom": 0.16, "mean_states_per_eV_per_atom_in_ranges_from_the_fermi_level": {"−1.5 to 0 eV": 0.44, "−0.3 to 0 eV": 0.18, "0 to 0.3 eV": 0.19, "0 to 1.5 eV": 0.22}, "shares_at_the_fermi_level_percent": {"Te 5p": 83, "Nd 5d": 8, "Te 5s": 6, "the rest": 4}, "states_at_the_fermi_level_per_eV_per_atom_of_its_element": {"Nd 5d": 0.048, "Te 5s": 0.013, "Te 5p": 0.19}}, "structure": {"cell": {"a": 4.436, "b": 44.608, "c": 4.393}, "sites": [["Nd", "4c", 0, 0.0986, 0.25], ["Nd", "4c", 0, 0.307, 0.25], ["Te", "4c", 0, 0.1731, 0.25], ["Te", "4c", 0, 0.3797, 0.25], ["Te", "4c", 0, 0.5421, 0.25], ["Te", "4c", 0, 0.7501, 0.25], ["Te", "4c", 0, 0.9581, 0.25]], "relaxed_in": "r²SCAN+rVV10", "starting_structure": "a measured one from the Crystallography Open Database"}, "ground_state": {"method": "r²SCAN+rVV10", "program": "our DFT code", "energy_above_hull_meV_per_atom": 1, "magnetic_order_without_4f_moments": "none"}, "notes_on_the_results": {"notes": ["Part of Nd 5d lies far down, among the s bands, which pull its lower mark down to −9.3 eV, and can pull its centre too, which comes out at −3.14 eV, so neither is given as a value.", "Within 1.5 eV of the Fermi level the density of states, per eV and atom and averaged over about 0.1 eV, is highest (0.85) at the lower end of that range. Within 1.5 eV of the Fermi level it is lowest (0.16) at the Fermi level."]}, "run_times": {"this_property": ["Our DFT code, r²SCAN+rVV10 single point with density of states (14 atoms, 8×8×8 k-mesh, 15×15×15 k-mesh for the density of states): 7.1 min on 16 vCPUs (AMD EPYC)."]}}